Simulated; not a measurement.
{"formula": "Hf6C2N3", "space_group": "P-31m", "property": "optical response and colour of a metal", "method": {"name": "r²SCAN", "program": "dft", "known_error": "In our tests on 21 metals, its reflectance near 633 nm missed the measured one by 4 percentage points in the median, but by 19 to 28 in copper, TiN and AuAl₂, and in an earlier test by 38 in VN."}, "notes": ["The spectrum is that of independent particles, without local fields or spin–orbit coupling. The free electrons' damping isn't calculated, but taken as 0.1 eV. The transitions between bands are smeared by 0.1 eV, and their lifetimes, which would smooth peaks and dips, are left out.", "A reflectance is a flat surface's at normal incidence, and the colour is that of its mirror reflection in daylight. They and ε are means over polarisations. The film is free-standing and has that mean ε, and the sunlight is AM1.5G. The sphere is far smaller than the wavelength, and a value for a range is a mean over photon energy.", "The lowest plasmon is taken as the first energy at which ε₁ rises through zero with an ε₂ under 2, or under 5 if that zero is sharp. The strongest peak of energy loss can lie far higher. Over 8 eV ε₁ often grazes zero, so the plasmon can be many eV wide, and another zero could have counted. Its energy hasn't been tested against measurement."], "structure": {"cell": {"a": 5.524, "c": 5.407}, "sites": [["Hf", "6k", 0.3397, 0, 0.2448], ["C", "2c", "1/3", "2/3", 0], ["N", "1a", 0, 0, 0], ["N", "2d", "1/3", "2/3", 0.5]], "relaxed_in": "r²SCAN", "starting_structure": "a calculated one from the Alexandria database"}, "values": {"unscreened_plasma_energy_of_free_electrons_eV": 3.04, "least_unscreened_plasma_energy_over_polarisations_eV": 2.84, "polarisation_of_plasmon_and_onset": "along c", "lowest_plasmon_eV": 17.91, "interband_onset_eV": null, "reflectance_percent": {"450 nm": 38, "550 nm": 43, "633 nm": 46, "650 nm": 47}, "permittivity_at_633_nm": {"ε1": 4.1, "ε2": 16}, "interband_ε2": {"0.5 eV": 13, "0.75 eV": 7.6, "1 eV": 16, "1.25 eV": 19, "1.5 eV": 21, "2 eV": 15, "3 eV": 9.6, "5 eV": 8.5}, "colour_CIELAB": {"L*": 72, "a*": 0, "b*": 5, "C*": 5}, "sunlight_absorbed_by_an_opaque_piece_percent": 55, "daylight_through_a_10_nm_film_percent": 33, "width_of_hyperbolic_range_eV": 0.0, "absorption_of_a_small_sphere_in_water_um2_per_um3": {"400 to 700 nm": 15, "700 to 1350 nm": 4.6}, "mean_interband_ε2_from_800_to_2500_nm": 15}, "ground_state": {"method": "r²SCAN", "program": "dft", "energy_above_hull_meV_per_atom": 114, "magnetic_order": "none"}, "notes_on_the_results": {"notes": ["The free electrons' plasma energy is 3.04 eV (2.8 across c and 3.4 along c). The plasmon is given for light polarised along c, where the crystal conducts best. That polarisation's ε₁ first rises through zero at 0.70 eV, but with an ε₂ of 9.6 that is too damped to count as a plasmon. The lowest zero that is sharp, or has little loss, is the plasmon at 17.91 eV.", "Up to 8 eV, the mean ε₂ of the transitions between bands has a local peak of 21 at 1.4 eV. For light polarised along c, the ε₂ of the transitions between bands is already over 1 at 0.3 eV, the lowest energy that is looked at, so no onset is given. A clear window, in which it stays under 1 just above the plasmon, is looked for only where the plasmon lies under 5 eV.", "At 633 nm, by axis, ε is 5.6 + 13i across c and 1.1 + 20i along c. Depending on the polarisation, it reflects 42% across c and 53% along c, a contrast of 11 points.", "The absorption of a small sphere of it in water has no strong, clear peak between 0.5 and 5 eV, but rises to 40 μm² per μm³ by 5 eV. The sphere's plasmon needs ε₁ near −3.5 and a small ε₂.", "From 2.03 eV to 2.73 eV, ε₁ is negative for one polarisation and positive for another, and that is the widest of several such stretches. But to count as hyperbolic it has to be larger in size than ε₂ in both, and no such range is 0.05 eV wide. Within that stretch it comes nearest at 2.20 eV, where ε is 7.1 + 12i across c and −1.5 + 16i along c."]}, "run_times": {"this_property": ["r²SCAN single point with independent-particle optics (11 atoms, 8×8×8 k-mesh, 166 bands, k·p interpolation between the k-points): 2.2 min on 4 vCPUs (AMD EPYC)."]}}